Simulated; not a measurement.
{"formula": "BaMnSn2F8", "space_group": "P-1", "property": "Bader charges", "method": {"name": "r²SCAN+U+rVV10 (U = 1.7 eV on Mn), with Bader's analysis of the density", "program": "our DFT code", "known_error": "In our tests on over 100 crystals, our DFT code's and VASP's mean charges of an element differed by 0.01 e in the median, and by about 0.3 e at most, in perchlorates, where our DFT code's match a calculation with all the electrons."}, "notes": ["A Bader charge is not an oxidation state: in a salt it's usually smaller, and in an alloy it also counts how the atoms share the space.", "Our own script averages the atoms' charges, and gives any maximum of the density on a bond between two like atoms of a non-metal or metalloid to those atoms.", "The values leave out spin–orbit coupling.", "The remaining notes are on the crystal's structure and ground state.", "In our tests on five chlorides and bromides, the gap in r²SCAN with a U was up to 1.5 eV too narrow. We have tested no fluoride, whose gap may be several eV too narrow.", "r²SCAN+U+rVV10 can choose the wrong magnetic order, or give one to a crystal that really has none."], "caution": "The crystal's structure or ground state is in some doubt; see the notes after the results.", "structure": {"cell": {"a": 4.481, "b": 5.955, "c": 7.242, "alpha": 91.13, "beta": 105.02, "gamma": 87.89}, "sites": [["Ba", "1a", 0, 0, 0], ["Mn", "1b", 0, 0, 0.5], ["Sn", "2i", 0.388, 0.4416, 0.7176], ["F", "2i", 0.0446, 0.7141, 0.2899], ["F", "2i", -0.0284, 0.7516, 0.6881], ["F", "2i", 0.4418, 0.0695, 0.6757], ["F", "2i", 0.5085, 0.7145, 0.0038]], "relaxed_in": "r²SCAN+U+rVV10 (U = 1.7 eV on Mn)", "starting_structure": "a calculated one from the Alexandria database"}, "values": {"mean_charges_e": {"Ba": 1.74, "Mn": 1.64, "Sn": 1.6, "F": -0.82}, "mean_basin_volumes_Å3": {"Ba": 23.3, "Mn": 10.3, "Sn": 20.5, "F": 13.9}}, "ground_state": {"method": "r²SCAN+U+rVV10", "program": "our DFT code", "energy_above_hull_meV_per_atom": 76, "magnetic_order": "antiferromagnetic"}, "notes_on_the_results": {"notes": ["The remaining notes are on the crystal's structure and ground state.", "The crystal's relaxation moved far from the starting structure."]}, "run_times": {"this_property": ["Our DFT code, r²SCAN+U+rVV10 single point with Bader charges (24 atoms, 5×5×5 k-mesh, spin-polarised): 63 s on 16 vCPUs (AMD EPYC)."]}}